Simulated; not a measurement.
{"formula": "Na2CeScCl8", "space_group": "P2/m", "property": "effective masses", "method": {"name": "r²SCAN+U without spin–orbit coupling or phonons, as the bare bands' conductivity masses, averaged over each edge's carriers at 300 K", "program": "The DFT code and BoltzTraP2 26.3.1"}, "notes": ["A carrier's mass is the harmonic mean over directions.", "The distance to the next band is the least at one k-point, among the states within 0.1 eV of the edge.", "A density-of-states mass is that of one band with both spins which would hold as many carriers.", "The moments are held in their order, which a real crystal may have lost at 300 K. Another order, even of nearly the same energy, can halve or double a heavy mass.", "Values are capped at 50 mₑ. A heavier mass is only rough, and the interpolation's noise can make it far too light.", "These masses can depend strongly on the U, and with the same U two codes differed by a quarter in one of our tests. Real carriers in such a crystal may hop as small polarons, which are left out.", "Coordinates of k are in the reciprocal axes of the conventional cell.", "The remaining notes are on the crystal's structure and ground state.", "In our tests on UO₂, CeO₂ and CeF₃, the gap in r²SCAN+U was about 1 to 3 eV too narrow (against the measured gaps in Chen and Kaltsoyannis, J. Phys. Chem. C 126, 11426, 2022; Lukens et al., Chemical Science, 2023; and Itoh et al., Journal of Luminescence, 2009).", "r²SCAN+U can choose the wrong magnetic order, or give one to a crystal that really has none."], "caution": "Some of these results are doubtful; see the notes after them.", "structure": {"cell": {"a": 6.229, "b": 8.147, "c": 6.479, "beta": 92.41}, "sites": [["Na", "2i", 0, 0.262, 0], ["Ce", "1g", 0.5, 0, 0.5], ["Sc", "1h", 0.5, 0.5, 0.5], ["Cl", "2m", 0.2281, 0, 0.1648], ["Cl", "2n", 0.2536, 0.5, 0.1947], ["Cl", "4o", 0.2806, 0.2732, 0.6567]], "relaxed_in": "r²SCAN+U (U = 1 eV on Ce)", "starting_structure": "a calculated one from the Alexandria database"}, "values": {"electron_mass_mₑ": 8.7, "electron_masses_by_direction_mₑ": {"along b": 2.9, "at 2° from the normal to the ab plane": "over 50", "at 2° from a": "over 50"}, "electron_density_of_states_mass_mₑ": 9.3, "effective_density_of_conduction_states_at_300_K_per_cm3": 7.1e+20, "conduction_bottom_at": "zone-boundary point k = (0.5, 0.5, −0.5)", "distance_to_the_next_conduction_band_of_its_spin_eV": 0.08, "distance_to_the_conduction_bottom_of_the_other_spin_eV": 0.36, "hole_mass_mₑ": "over 50", "hole_masses_by_direction_mₑ": {"at 5° from a": "over 50", "at 5° from the normal to the ab plane": "over 50", "along b": "over 50"}, "hole_density_of_states_mass_mₑ": 22, "effective_density_of_valence_states_at_300_K_per_cm3": 2.7e+21, "valence_top_at": "zone-boundary point k = (0, 0.5, 0)", "distance_to_the_next_valence_band_of_its_spin_eV": 1.65, "distance_to_the_valence_top_of_the_other_spin_eV": 1.65}, "ground_state": {"method": "r²SCAN+U", "program": "dft", "energy_above_hull_meV_per_atom": 45, "magnetic_order": "ferromagnetic", "kind_of_order_is_decided_in_this_method": false}, "notes_on_the_results": {"notes": ["Electrons, whose edge lies at the zone-boundary point k = (0.5, 0.5, −0.5): 2.94 mₑ along b, 590 at 2° from the normal to the ab plane and 1200 at 2° from a, with a harmonic mean of 8.75. Their density-of-states mass, that of one band with both spins which would hold as many carriers as all their valleys do, is 9.30 mₑ. At the edge's own wavevector, the next band of its spin lies 0.22 eV higher. Among the states within 0.1 eV of the edge, that vertical distance falls to about 0.08 eV. The other spin's edge lies about 0.36 eV higher.", "The valence band comes within 0.02 eV of its top at the zone-boundary point k = (0.5, 0.5, −0.5) too.", "Holes, whose edge lies at the zone-boundary point k = (0, 0.5, 0): 1500 mₑ at 5° from a, 8400 at 5° from the normal to the ab plane and 29000 along b, with a harmonic mean of 3600. Their band comes within 0.02 eV of that edge at the zone-boundary point k = (0.5, 0.5, −0.5), where the gap counts as direct. Their density-of-states mass, that of one band with both spins which would hold as many carriers as all their valleys do, is 22.4 mₑ. At the edge's own wavevector, the next band of its spin lies 1.72 eV lower. Among the states within 0.1 eV of the edge, that vertical distance falls to about 1.65 eV. The other spin's edge lies about 1.65 eV lower.", "HSE06 puts the conduction bottom at Γ, so the electrons' masses may differ from these.", "HSE06 puts the valence top at Γ, so the holes' masses may differ from these.", "The gap of these bands, 1.98 eV, is well under HSE06's, 4.18, so their edges may be other states than the real ones, or have other shapes.", "The conduction band may be cerium's 4f, which r²SCAN misplaces.", "The remaining notes are on the crystal's structure and ground state.", "The magnetic order is undecided, since the lowest states are too close to rank with confidence."], "on_the_method": {"known_error": "We have no test on magnets or on bands as narrow as its electrons' and holes', whose masses depend strongly on the functional and the U, and whose real carriers often hop as small polarons."}}, "run_times": {"this_property": ["r²SCAN+U single point with band energies, 5 runs (12 atoms, 128 k-points, spin-polarised): from 30 s (bands at 53 k-points) to 1.8 min (bands at 297 k-points) on 16 vCPUs (Intel Xeon), summing to 6.3 min.", "BoltzTraP2, band interpolation and Boltzmann transport (12 atoms, 6 bands, 499 irreducible k-points): 5 s on 4 vCPUs (Intel Xeon).", "Together these used 1.7 vCPU-hours."]}}